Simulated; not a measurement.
{"formula": "Bi2Ge3O9", "space_group": "P6_3/m", "property": "the elastic constants, and the bulk, shear and Young's moduli", "method": {"name": "small strains, starting from the crystal as relaxed in BLYP", "program": "our DFT code", "run_in": "BLYP", "as_run": ["Our DFT code strained the relaxed crystal, in BLYP."], "in_general": "The cell is strained slightly along each independent direction, its atoms are relaxed, and the elastic constants are read from the stresses, in the ground state's own method and magnetic order. The moduli are Hill's means for a dense polycrystal at 0 K. They say how a perfect crystal gives at first, and nothing of when it yields or breaks. Our DFT code, VASP or ABINIT gives the forces and stresses, and our own scripts fit the constants to them. Outside our DFT code they also relax the atoms, and they correct VASP's stress for its cutoff."}, "notes": ["Our DFT code strained the relaxed crystal, in BLYP."], "structure": {"cell": {"a": 7.206, "c": 10.407}, "sites": [["Bi", "4f", "1/3", "2/3", 0.0099], ["Ge", "6h", 0.2855, 0.0657, 0.25], ["O", "6h", 0.0593, 0.7975, 0.25], ["O", "12i", 0.0728, 0.6493, 0.6076]], "relaxed_in": "BLYP", "starting_structure": "a measured one from the Crystallography Open Database"}, "values": {"bulk_modulus_in_GPa": 31, "shear_modulus_in_GPa": 26, "Young's_modulus_in_GPa": 61}, "notes_on_the_results": {"notes": ["Elastic constants in GPa (atoms relaxed under strains of about 1%, x along a and y in the plane of a and b): C₁₁ = 75.2, C₁₂ = 6.7, C₁₃ = 15.8, C₃₃ = 52.8, C₄₄ = 21.8.", "A polycrystal, by Hill's mean: bulk modulus 30.9 GPa, shear modulus 25.8 GPa, Young's modulus 60.6 GPa, Poisson's ratio 0.17."]}, "run_times": {"this_calculation": ["Our DFT code, BLYP relaxation in a fixed cell for the elastic constants, 5 runs (28 atoms, 48 k-points): from 7 s (1 step) to 37 s (5 steps) on 16 vCPUs, summing to 94 s."]}}